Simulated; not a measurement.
{"formula": "SrNbO2N", "space_group": "Ima2", "property": "band gap under pressure", "method": {"name": "r²SCAN, from cells of slightly less and more volume with the shape and atoms relaxed, at 0 K", "program": "dft", "known_error": "In our tests of r²SCAN on nine mostly stiff crystals without moments, the gap's dE/d ln V was on average 1.0 eV from the measured one and its dE/dP 7 meV per GPa, though a soft crystal's error per GPa can be many times that."}, "caution": "Some of these results are doubtful; see the notes after them.", "values": {"gap_slope_with_pressure_meV_per_GPa": 10.1, "gap_slope_with_log_volume_eV": -1.69, "least_direct_gap_slope_with_log_volume_eV": -2.19, "hydrostatic_bulk_modulus_GPa": 167}, "structure": {"cell": {"a": 5.705, "b": 5.731, "c": 8.059}, "sites": [["Sr", "4b", 0.25, 0.2464, 0], ["Nb", "4b", 0.25, 0.7353, 0.2469], ["O", "4a", 0, 0, 0.1993], ["O", "4b", 0.25, 0.6947, 0.9823], ["N", "4a", 0, 0, 0.7576]], "relaxed_in": "r²SCAN", "starting_structure": "a calculated one from the Open Quantum Materials Database"}, "ground_state": {"method": "r²SCAN", "program": "dft", "energy_above_hull_meV_per_atom": 10, "band_gap_eV": 0.86, "magnetic_order": "none"}, "notes_on_the_results": {"notes": ["With 2% less and more volume (steps of 0.02 in ln V), and the shape and atoms relaxed, the pressure changes by +3.56 and −3.12 GPa, which is a bulk modulus of 167 GPa. Each 1% of volume changes a by 0.29%, b by 0.21% and c by 0.50%.", "The r²SCAN gap changes by +35 meV when squeezed and by −33 meV when stretched, so dE/d ln V is −1.69 eV and dE/dP is 10.1 meV per GPa.", "The least direct gap changes by +43 meV when squeezed and by −45 meV when stretched, so its dE/d ln V is −2.19 eV and its dE/dP is 13.1 meV per GPa.", "A small strain leads to a lower energy, so the structure may be unstable, and these results are for it with its symmetry kept.", "The remaining notes are on the crystal's structure and ground state.", "The crystal's relaxation began in space group C2 with 10 atoms in the primitive cell, and ended within 0.03 Å of the higher symmetry of space group Ima2.", "The crystal lies 10 meV per atom above another structure of this formula, one from OQMD in space group Ima2 too but with its atoms arranged differently.", "At its size, the gap in r²SCAN is typically 20 to 40% too narrow, by our tests, and can be under half the real one."]}, "run_times": {"this_property": ["r²SCAN relaxation in a fixed cell, 9 runs (10 atoms, 300 k-points): from 13 s (2 steps) to 24 s (6 steps) on 16 vCPUs (AMD EPYC), summing to 3.0 min.", "r²SCAN single point with band energies, 3 runs (10 atoms, 192 k-points, bands at 76 k-points): 25 to 26 s each on 4 vCPUs (AMD EPYC), summing to 76 s.", "Together these used 52 vCPU-minutes."]}}